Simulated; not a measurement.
{"formula": "Ti4RhIr3", "space_group": "I4/mmm", "property": "relaxed structure and formation energy", "method": {"name": "r²SCAN", "program": "dft", "known_error": "On alloys and other crystals with few anions or none in our tests, it missed measured formation enthalpies by 0.05 eV per atom and volumes by 1.5% on average. Its competing phases and elements may have used any of our builds. Put on one zero, their energies agreed within 0.13 meV per atom in nine of ten, but about one magnetic run in fifty ended in another state."}, "notes": ["A learned potential took the relaxation's first steps, and DFT finished it. No distortion of lower symmetry was looked for, except any that an order of spins or orbitals brings, so the crystal may be unstable against one.", "The values with spin–orbit coupling rest on a further run, with no atom moved. All the others leave it out.", "The hull is built from a list of measured and predicted phases of these elements, in the same method. Most of those were relaxed by a learned potential and then loosely by DFT, which in a few left the potential's cell as it was.", "In our tests the cohesive energies of 22 transition metals missed by 0.4 eV per atom on average, and a compound carries its elements' errors in proportion.", "The states at the Fermi level are averaged over about 0.1 eV.", "A label such as Ir1 counts that element's sites, in the structure's order.", "The formation energy is relative to ω-Ti (lower in r²SCAN than its usual form), fcc Rh and fcc Ir.", "Our list of phases has no other structure of this formula, so none was compared."], "structure": {"cell": {"a": 4.144, "c": 13.819}, "sites": [["Ti", "8g", 0, 0.5, 0.1247], ["Rh", "2a", 0, 0, 0], ["Ir", "2b", 0, 0, 0.5], ["Ir", "4e", 0, 0, 0.2483]], "relaxed_in": "r²SCAN", "before_relaxation": {"source": "a calculated one from the Alexandria database", "space_group": "I4/mmm", "cell": {"a": 4.167, "c": 13.884}, "sites": [["Ti", "8g", 0, 0.5, 0.1248], ["Rh", "2a", 0, 0, 0], ["Ir", "2b", 0, 0, 0.5], ["Ir", "4e", 0, 0, 0.2487]]}}, "values": {"formation_energy_eV_per_atom": -0.905, "energy_above_hull_meV_per_atom": 21, "cohesive_energy_eV_per_atom": 6.6, "band_gap_eV": 0.0, "states_at_fermi_level_per_eV_per_atom": 0.98, "unenhanced_sommerfeld_coefficient_mJ_per_K2_per_mol_of_atoms": 2.3, "density_g_per_cm3": 12.19, "volume_Å3_per_atom": 14.83, "magnetic_order": "none", "formation_energy_with_spin_orbit_eV_per_atom": -0.9, "band_gap_with_spin_orbit_eV": 0.0, "states_at_fermi_level_with_spin_orbit_per_eV_per_atom": 0.97, "dimensions_of_bonding": 3, "is_polar": false, "nearest_neighbours_Å": {"Ti–Ir": 2.68, "Ti–Rh": 2.69}, "neighbours": {"Ti": "6 Ir (2 at 2.68, 2 at 2.69 and 2 at 2.72 Å), 2 Rh at 2.69 Å and 6 Ti (4 at 2.93, 1 at 3.45 and 1 at 3.46 Å)", "Rh": "8 Ti at 2.69 Å and 4 Ir at 2.93 Å [cuboctahedron]", "Ir1": "8 Ti at 2.69 Å and 4 Rh at 2.93 Å [cuboctahedron]", "Ir2": "8 Ti (4 at 2.68 and 4 at 2.72 Å) and 4 Ir at 2.93 Å [cuboctahedron]"}, "lowest_mixture_of_other_formulas": [{"formula": "TiIr", "space_group": "Cmmm", "share_of_atoms": 0.5, "formation_energy_eV_per_atom": -0.957, "structure_is_from": "OQMD"}, {"formula": "Ti2RhIr", "space_group": "Cmcm", "share_of_atoms": 0.5, "formation_energy_eV_per_atom": -0.895, "structure_is_by_analogy": true}], "energy_above_that_mixture_meV_per_atom": 21}, "notes_on_the_results": {"notes": ["No lower state came from starting with parallel or opposed spins."]}, "run_times": {"relaxation_and_ground_state": ["The learned potential PET-MAD, first guess at the structure, which DFT may not use (8 atoms): 10 s on 4 vCPUs (AMD EPYC).", "r²SCAN single point, 11 runs: from 7 s (8 atoms, 288 k-points, light settings) to 29 s (16 atoms, 144 k-points, spin-polarised, light settings) on 4 vCPUs (AMD EPYC), summing to 3.1 min.", "r²SCAN relaxation (8 atoms, 400 k-points, 5 steps): 18 s on 4 vCPUs (AMD EPYC).", "r²SCAN relaxation (8 atoms, 800 k-points, 5 steps): 9 s on 16 vCPUs (AMD EPYC).", "r²SCAN single point with band energies (8 atoms, 400 k-points, bands at 172 k-points): 14 s on 4 vCPUs (AMD EPYC).", "r²SCAN single point with density of states (8 atoms, 147 k-points, 1,176-point k-mesh for the density of states): 12 s on 4 vCPUs (AMD EPYC).", "r²SCAN+SOC single point with density of states (8 atoms, 147 k-points, 1,176-point k-mesh for the density of states): 14 s on 16 vCPUs (AMD EPYC).", "Together these used 22 vCPU-minutes."]}}